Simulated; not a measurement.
{"material": "amorphous Y₂O₃", "nominal_atomic_percent": {"O": 60.0, "Y": 40.0}, "how_its_cells_were_made": "The learned potential PET-MAD-S 1.6 cooled 6 melts of about 100 atoms (starting temperature 3400 to 4200 K) at 85 to 820 K/ps, with its pressure corrected to DFT's, to 45% of their starting temperature, and then to 300 K in a few ps. VASP, in r²SCAN+rVV10 without spin, then relaxed each glass's atoms and volume at 0 K. Springs kept the hot anions from pairing. So fast a quench leaves more disorder than a real glass has, and the composition may really crystallise or unmix.", "remarks": ["Some of these results are doubtful; see the notes after them."], "cell": "Number 5 of 5. One cell's values scatter about the glass's.", "atoms_in_the_cell": {"O": 60, "Y": 40}, "structure": {"method": "A learned potential's quench, last relaxed in r²SCAN+rVV10 by our DFT code.", "cubic_cell_side_angstrom": 11.398, "positions_angstrom": {"O": [[3.47, 10.76, 5.52], [9.2, 7.99, 3.09], [1.26, 5.29, 10.61], [0.77, 10.34, 6.61], [3.76, 7.93, 4.6], [4.66, 5.36, 7.21], [6.92, 5.26, 9.31], [8.37, 2.36, 3.55], [10.44, 2.12, 9.33], [6.41, 10.87, 6.38], [10.1, 10.5, 9.3], [3.67, 5.94, 2.35], [4.12, 11.4, 8.9], [11.29, 4.55, 4.99], [10.29, 2.62, 0.58], [11.05, 10.93, 1.07], [6.43, 5.68, 1.02], [0.86, 10.05, 3.56], [3.51, 3.48, 0.35], [1.19, 4.19, 2.42], [4.82, 2.95, 9.11], [1.65, 4.86, 7.48], [7.01, 2.95, 0.6], [5.16, 2.23, 6.5], [1.61, 7.75, 7.1], [5.42, 2.67, 3.0], [10.11, 4.58, 7.44], [7.93, 11.36, 0.96], [10.77, 1.92, 6.19], [4.01, 8.35, 8.7], [1.59, 8.04, 10.21], [9.58, 8.32, 0.17], [7.52, 10.89, 8.85], [5.99, 11.29, 3.55], [0.48, 7.07, 1.47], [1.59, 1.43, 0.28], [2.3, 1.88, 6.06], [6.09, 5.68, 3.84], [2.76, 1.74, 3.17], [10.8, 7.13, 8.61], [7.93, 2.2, 6.44], [9.21, 7.57, 6.45], [7.57, 2.29, 9.0], [0.44, 7.28, 4.51], [4.39, 0.2, 0.34], [1.6, 10.71, 9.47], [8.93, 5.15, 3.64], [4.14, 6.09, 10.23], [0.04, 1.35, 3.36], [7.72, 5.14, 6.35], [6.34, 7.95, 6.46], [3.74, 8.43, 0.84], [6.48, 8.41, 3.68], [3.27, 4.03, 4.8], [9.13, 10.92, 6.31], [7.64, 8.0, 9.2], [9.17, 10.96, 3.59], [6.84, 8.62, 0.73], [2.03, 2.11, 8.71], [9.37, 5.41, 10.62]], "Y": [[7.76, 9.59, 2.5], [2.44, 0.16, 7.43], [3.4, 3.45, 7.28], [5.92, 0.77, 8.14], [1.2, 2.91, 4.45], [4.34, 5.91, 5.04], [7.66, 0.66, 4.91], [9.6, 1.18, 2.09], [10.9, 11.31, 5.07], [0.03, 0.46, 10.48], [0.35, 9.15, 8.46], [8.73, 3.28, 10.56], [2.56, 6.66, 0.64], [8.3, 9.92, 10.63], [0.08, 6.29, 6.48], [3.57, 3.8, 2.53], [9.11, 0.99, 7.97], [5.31, 7.38, 2.09], [7.77, 6.86, 11.2], [1.56, 0.27, 2.19], [4.25, 1.36, 4.7], [1.88, 8.85, 5.16], [11.05, 6.82, 10.75], [8.82, 6.15, 8.14], [0.92, 3.51, 0.42], [0.27, 3.13, 7.81], [11.06, 5.79, 3.18], [5.24, 9.47, 5.15], [5.99, 1.04, 1.51], [3.45, 9.6, 10.35], [6.58, 3.73, 7.54], [7.86, 6.87, 4.73], [7.93, 9.33, 7.26], [9.24, 3.7, 5.41], [2.46, 6.52, 8.81], [5.61, 7.04, 8.39], [7.14, 4.12, 2.64], [3.42, 1.64, 10.39], [5.33, 4.38, 10.79], [10.9, 8.91, 2.16]]}}, "density": {"method": "The volume that VASP's r²SCAN+rVV10 gave after the learned potential's quench.", "known_error": "It was 4% from the measured density (root mean square) in 45 oxide glasses and dense films.", "g_per_cm3": 5.06}, "thermal_conductivity": {"method": "Calculated by the harmonic theory of Allen and Feldman, in r²SCAN+rVV10 without spin, by our plane-wave PAW DFT code. That relaxed the cell's atoms again at its volume, to 0.003 eV/Å, and found its force constants by perturbation theory, at 500 eV and Γ. They were interpolated to 4×4×4 wavevectors, with the long-ranged forces of the Born charges. A mode's diffusivity sums its couplings to the others by the heat flux, and we gave that sum's delta function a Gaussian's standard deviation of 0.98 meV, which is four spacings of the lower half of the modes. The modes have Bose–Einstein statistics, and the structure is frozen at every temperature. Anharmonicity, the long free paths of sound waves, any electrons' heat and a film's interfaces are left out.", "known_error": "It usually reads low, and it failed its check on films. For about 55 bulk oxide glasses at room temperature, it gave a median 0.8 of the measured value, and 0.65 to 1.1 for eight in ten. About a quarter of those were measured as diffusivities, which we multiplied by our own heat capacities. For 19 oxide and nitride films the median was 0.8 too, but that range was 0.5 to 1.6, and it predicted the changes between one laboratory's films no better than assuming none. In–Zn and In–Ga–Zn oxides read 0.45 to 0.75, and no oxide of Hf or Zr could be checked. Other temperatures are nearly unchecked, and the cold values can be much lower still, as Si₃N₄'s was at 100 K.", "at_300_k_w_per_m_k": 0.965, "along_x_y_and_z_at_300_k_w_per_m_k": [0.972, 1.01, 0.916], "by_temperature_w_per_m_k": {"100 K": 0.53, "150 K": 0.717, "200 K": 0.837, "250 K": 0.914, "300 K": 0.965, "400 K": 1.02, "500 K": 1.06, "600 K": 1.07}}, "dielectric_response": {"method": "Perturbation theory in r²SCAN+rVV10 by our DFT code, on a shifted 2×2×2 mesh, with the ions' part from the harmonic modes at Γ. One soft mode can dominate that part in a cell.", "known_error": "These weren't themselves checked against measurements. In 356 oxide cells both constants were a median 2% above those of a method in VASP, whose static constant erred by about 25% against measured oxides. That one was 1.6 to 1.8 times too high for five of nine films with much La or Zr, and only 0.4 to 0.6 of the four highest measured constants, those of Nb₂O₅, SrTa₂O₆, LaLuO₃ and a bismuth borate.", "electronic_dielectric_constant": 3.89, "static_dielectric_constant": 17.5, "mean_born_charges_e": {"O": -2.43, "Y": 3.64}}, "notes_on_the_results": {"remarks": ["3 of the 6 melts showed Bragg peaks at first, and ended amorphous only when cooled again, faster.", "1 of the 6 melts ended with crystallites or stacked layers, and is left out."]}, "run_times": ["r²SCAN+rVV10 relaxation, perturbation theory with a field and Allen–Feldman sums in our DFT code (100 atoms): 687 s on 16 vCPUs (AMD EPYC)."]}